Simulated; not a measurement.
{"material": "Ir(111) on Ta₂C(01−12) (anti-CdI₂ structure)", "family": "metal films on ceramics with which they would react", "design": {"metal": "Ir(111)", "substrate": "Ta2C(01-12)"}, "interface": "Ir(111) on Ta₂C(01−12) (anti-CdI₂ structure)", "metal_structure": "fcc", "model": "A clean film on a clean face, at 0 K. It is strained to a common cell with at least six of its atoms to a layer, and never to a smaller one or a multiple of that, even where the two lattices match, so it usually meets the face at many different sites. The work of adhesion is the work to part them, or twice the metal's surface energy if that is less. The contact angle follows from it by the Young–Dupré equation.", "method": "r²SCAN+rVV10 with PAW at 450 eV, in the DFT code. The learned potential PET-MAD searched for the face's reconstruction and the film's placing, and DFT relaxed the lowest that it found, with the ceramic's lower half held and the film's outer layers rigid. There is no dipole correction. Each material's crystal and surface energy, and an insulator's band edges, were calculated once beforehand, and aren't among this design's timed runs.", "check_against_measurements": {"summary": "This method failed its check. On 45 pairs that would react, changes in the work of adhesion were 1.3 J/m² from those of liquid drops, mostly read at second hand, where 0.45 was allowed and predicting none gives 0.94. Under half of the large changes had the right sign. The drops' works were divided by 0.78, for temperature. A real drop lies on the products of its reaction, while this film lies on the unreacted crystal. The angle was not scored, and the height and any barrier are unchecked.", "properties": {}}, "caution": "Some of these results are doubtful; see the notes after them.", "work_of_adhesion_J_per_m2": 4.74, "work_to_part_J_per_m2": 4.74, "work_to_part_before_sides_relax_J_per_m2": 6.9, "work_to_part_by_PET_MAD_J_per_m2": 4.23, "given_back_as_sides_relax_J_per_m2": {"film": 1.93, "ceramic": 0.23}, "contact_angle_degrees": 51, "metal_surface_energy_J_per_m2": 2.91, "ceramic_surface_energy_mean_of_both_faces_J_per_m2": 3.46, "first_layer_above_highest_ceramic_atom_angstrom": 1.83, "first_layer_to_nearest_ceramic_atom": {"Ir–Ta": {"least_angstrom": 2.47, "mean_angstrom": 2.64, "film_atoms": 14, "film_atoms_near_the_least": 13, "near_means_within_angstrom": 0.35}, "Ir–C": {"least_angstrom": 2.21, "mean_angstrom": 3.13, "film_atoms": 14, "film_atoms_near_the_least": 4, "near_means_within_angstrom": 0.35}}, "in_the_top_angstrom_of_a_cell_of_the_bare_face": "2 Ta and 1 C", "area_angstrom2": 90.5, "film_principal_strains": [0.0169, -0.0011], "angle_as_laid_between_film_shortest_in_plane_bond_and_face_shortest_repeat_degrees": 11.1, "k_mesh": [4, 2, 1], "crystals": ["Ta₂C is indexed in P-3m1, with a = 3.103 Å, c = 4.933 Å, as DFT relaxed it. It started from the Crystallography Open Database's entry 8101059, which PET-MAD relaxed first."], "structure_relaxed_by_PET_MAD": {"cell_angstrom": [[0.0, 7.295, 0.0], [-12.411, 0.0, 0.0], [0.0, 0.0, 27.514]], "elements": ["Ta", "Ta", "Ta", "Ta", "C", "C", "C", "C", "Ta", "Ta", "Ta", "Ta", "Ta", "Ta", "Ta", "Ta", "C", "C", "C", "C", "Ta", "Ta", "Ta", "Ta", "Ta", "Ta", "Ta", "Ta", "C", "C", "C", "C", "Ta", "Ta", "Ta", "Ta", "Ta", "Ta", "Ta", "Ta", "C", "C", "C", "C", "Ta", "Ta", "Ta", "Ta", "Ta", "Ta", "Ta", "Ta", "C", "C", "C", "C", "Ta", "Ta", "Ta", "Ta", "Ir", "Ir", "Ir", "Ir", "Ir", "Ir", "Ir", "Ir", "Ir", "Ir", "Ir", "Ir", "Ir", "Ir", "Ir", "Ir", "Ir", "Ir", "Ir", "Ir", "Ir", "Ir", "Ir", "Ir", "Ir", "Ir", "Ir", "Ir", "Ir", "Ir", "Ir", "Ir", "Ir", "Ir", "Ir", "Ir", "Ir", "Ir", "Ir", "Ir", "Ir", "Ir", "Ir", "Ir", "Ir", "Ir", "Ir", "Ir", "Ir", "Ir", "Ir", "Ir", "Ir", "Ir", "Ir", "Ir"], "positions_angstrom": [[-7.756, 5.422, 5.5], [-4.653, 5.422, 5.5], [-1.55, 5.422, 5.5], [-10.859, 5.422, 5.5], [-9.307, 3.929, 5.597], [-6.204, 3.929, 5.597], [-3.102, 3.929, 5.597], [-12.41, 3.929, 5.597], [-7.756, 2.494, 6.101], [-4.653, 2.494, 6.101], [-1.55, 2.494, 6.101], [-10.858, 2.494, 6.101], [-9.308, 0.162, 7.158], [-6.205, 0.162, 7.158], [-3.102, 0.162, 7.158], [-12.411, 0.162, 7.158], [-7.756, 5.945, 7.527], [-4.653, 5.945, 7.527], [-1.551, 5.945, 7.527], [-10.859, 5.945, 7.527], [-9.308, 4.449, 7.847], [-6.205, 4.449, 7.847], [-3.102, 4.449, 7.847], [-12.41, 4.449, 7.847], [-7.757, 2.131, 8.99], [-4.654, 2.131, 8.99], [-1.551, 2.131, 8.99], [-10.86, 2.131, 8.99], [-9.308, 0.624, 9.308], [-6.206, 0.624, 9.308], [-3.103, 0.624, 9.308], [0.0, 0.624, 9.308], [-7.757, 6.422, 9.66], [-4.662, 6.412, 9.653], [-1.541, 6.408, 9.65], [-10.862, 6.417, 9.665], [-9.315, 4.131, 10.825], [-6.197, 4.135, 10.826], [-3.095, 4.147, 10.833], [-12.42, 4.13, 10.834], [-7.755, 2.628, 11.131], [-4.639, 2.627, 11.118], [-1.563, 2.624, 11.114], [-10.862, 2.629, 11.12], [-9.31, 1.148, 11.461], [-6.186, 1.133, 11.477], [-3.102, 1.088, 11.419], [-12.433, 1.126, 11.457], [-7.752, 6.095, 12.762], [-4.64, 6.152, 12.858], [-1.553, 6.133, 12.911], [-10.852, 6.093, 12.752], [-9.32, 4.62, 13.01], [-6.164, 4.625, 12.991], [-3.087, 4.623, 12.977], [-12.438, 4.617, 13.024], [-7.784, 3.169, 13.252], [-4.638, 3.133, 13.222], [-1.557, 3.077, 13.233], [-10.907, 3.102, 13.258], [-3.96, 7.129, 15.231], [-2.996, 11.767, 15.187], [-2.071, 9.06, 15.372], [-6.409, 8.026, 14.06], [-5.783, 4.87, 15.164], [-4.744, 9.61, 15.578], [-9.28, 8.104, 14.058], [-8.278, 5.963, 15.436], [-7.42, 9.848, 15.634], [-12.124, 8.173, 14.025], [-10.931, 6.236, 15.454], [-9.738, 11.038, 15.412], [-13.662, 6.596, 15.459], [-12.576, 11.377, 15.291], [-3.531, 8.728, 17.682], [-2.69, 6.115, 17.592], [-1.76, 10.802, 17.514], [-6.173, 9.245, 17.742], [-5.308, 6.639, 17.574], [-4.444, 11.36, 17.551], [-8.922, 9.785, 17.652], [-7.948, 7.23, 17.623], [-7.108, 11.902, 17.552], [-11.513, 10.305, 17.563], [-10.65, 7.731, 17.644], [-9.762, 5.176, 17.64], [-13.284, 8.235, 17.63], [-12.42, 5.627, 17.611], [-3.253, 10.3, 19.8], [-2.366, 7.695, 19.8], [-1.48, 5.09, 19.8], [-5.913, 10.822, 19.8], [-5.026, 8.216, 19.8], [-4.14, 5.611, 19.8], [-8.572, 11.343, 19.8], [-7.686, 8.737, 19.8], [-6.799, 6.132, 19.8], [-11.232, 11.864, 19.8], [-10.345, 9.258, 19.8], [-9.459, 6.653, 19.8], [-13.005, 9.78, 19.8], [-12.118, 7.174, 19.8], [-3.844, 7.174, 22.014], [-2.958, 11.864, 22.014], [-2.071, 9.258, 22.014], [-6.504, 7.695, 22.014], [-5.617, 5.09, 22.014], [-4.73, 9.779, 22.014], [-9.163, 8.216, 22.014], [-8.277, 5.611, 22.014], [-7.39, 10.3, 22.014], [-11.823, 8.737, 22.014], [-10.936, 6.132, 22.014], [-10.05, 10.822, 22.014], [-13.596, 6.653, 22.014], [-12.709, 11.343, 22.014]]}, "structure_relaxed_by_DFT": {"cell_angstrom": [[0.0, 7.295, 0.0], [-12.411, 0.0, 0.0], [0.0, 0.0, 27.514]], "elements": ["Ta", "Ta", "Ta", "Ta", "C", "C", "C", "C", "Ta", "Ta", "Ta", "Ta", "Ta", "Ta", "Ta", "Ta", "C", "C", "C", "C", "Ta", "Ta", "Ta", "Ta", "Ta", "Ta", "Ta", "Ta", "C", "C", "C", "C", "Ta", "Ta", "Ta", "Ta", "Ta", "Ta", "Ta", "Ta", "C", "C", "C", "C", "Ta", "Ta", "Ta", "Ta", "Ta", "Ta", "Ta", "Ta", "C", "C", "C", "C", "Ta", "Ta", "Ta", "Ta", "Ir", "Ir", "Ir", "Ir", "Ir", "Ir", "Ir", "Ir", "Ir", "Ir", "Ir", "Ir", "Ir", "Ir", "Ir", "Ir", "Ir", "Ir", "Ir", "Ir", "Ir", "Ir", "Ir", "Ir", "Ir", "Ir", "Ir", "Ir", "Ir", "Ir", "Ir", "Ir", "Ir", "Ir", "Ir", "Ir", "Ir", "Ir", "Ir", "Ir", "Ir", "Ir", "Ir", "Ir", "Ir", "Ir", "Ir", "Ir", "Ir", "Ir", "Ir", "Ir", "Ir", "Ir", "Ir", "Ir"], "positions_angstrom": [[-7.756, 5.422, 5.5], [-4.653, 5.422, 5.5], [-1.55, 5.422, 5.5], [-10.859, 5.422, 5.5], [-9.307, 3.929, 5.597], [-6.204, 3.929, 5.597], [-3.102, 3.929, 5.597], [-12.41, 3.929, 5.597], [-7.756, 2.494, 6.101], [-4.653, 2.494, 6.101], [-1.55, 2.494, 6.101], [-10.858, 2.494, 6.101], [-9.308, 0.162, 7.158], [-6.205, 0.162, 7.158], [-3.102, 0.162, 7.158], [-12.411, 0.162, 7.158], [-7.756, 5.945, 7.527], [-4.653, 5.945, 7.527], [-1.551, 5.945, 7.527], [-10.859, 5.945, 7.527], [-9.308, 4.449, 7.847], [-6.205, 4.449, 7.847], [-3.102, 4.449, 7.847], [-12.41, 4.449, 7.847], [-7.757, 2.131, 8.99], [-4.654, 2.131, 8.99], [-1.551, 2.131, 8.99], [-10.86, 2.131, 8.99], [-9.308, 0.624, 9.308], [-6.206, 0.624, 9.308], [-3.103, 0.624, 9.308], [0.0, 0.624, 9.308], [-7.757, 6.424, 9.639], [-4.663, 6.414, 9.63], [-1.545, 6.409, 9.636], [-10.859, 6.422, 9.641], [-9.321, 4.118, 10.79], [-6.207, 4.125, 10.8], [-3.104, 4.133, 10.797], [-12.428, 4.122, 10.809], [-7.758, 2.602, 11.084], [-4.662, 2.613, 11.092], [-1.562, 2.612, 11.091], [-10.872, 2.613, 11.084], [-9.319, 1.121, 11.419], [-6.205, 1.102, 11.471], [-3.111, 1.077, 11.416], [-12.427, 1.106, 11.437], [-7.765, 6.078, 12.681], [-4.653, 6.139, 12.769], [-1.588, 6.12, 12.836], [-10.857, 6.083, 12.687], [-9.326, 4.603, 13.018], [-6.191, 4.608, 12.987], [-3.107, 4.617, 12.971], [-12.449, 4.611, 13.021], [-7.826, 3.114, 13.182], [-4.655, 3.15, 13.186], [-1.557, 3.082, 13.206], [-10.918, 3.072, 13.21], [-3.89, 7.115, 15.15], [-2.974, 11.779, 15.17], [-2.046, 9.027, 15.294], [-6.445, 7.928, 14.102], [-5.744, 4.956, 15.144], [-4.703, 9.581, 15.5], [-9.306, 8.067, 13.997], [-8.234, 6.02, 15.384], [-7.3, 9.992, 15.554], [-12.101, 8.15, 13.992], [-10.875, 6.212, 15.378], [-9.665, 11.001, 15.311], [-13.636, 6.558, 15.394], [-12.547, 11.38, 15.234], [-3.485, 8.678, 17.591], [-2.646, 6.069, 17.519], [-1.717, 10.759, 17.451], [-6.129, 9.18, 17.649], [-5.263, 6.598, 17.48], [-4.402, 11.306, 17.494], [-8.863, 9.738, 17.529], [-7.903, 7.178, 17.568], [-7.073, 11.874, 17.49], [-11.476, 10.273, 17.484], [-10.603, 7.673, 17.555], [-9.72, 5.116, 17.548], [-13.245, 8.189, 17.533], [-12.364, 5.58, 17.527], [-3.213, 10.256, 19.707], [-2.326, 7.651, 19.707], [-1.44, 5.046, 19.707], [-5.872, 10.777, 19.707], [-4.986, 8.172, 19.707], [-4.099, 5.567, 19.707], [-8.532, 11.298, 19.707], [-7.646, 8.693, 19.707], [-6.759, 6.088, 19.707], [-11.192, 11.819, 19.707], [-10.305, 9.214, 19.707], [-9.418, 6.609, 19.707], [-12.965, 9.735, 19.707], [-12.078, 7.13, 19.707], [-3.804, 7.13, 21.921], [-2.917, 11.819, 21.921], [-2.031, 9.214, 21.921], [-6.464, 7.651, 21.921], [-5.577, 5.046, 21.921], [-4.69, 9.735, 21.921], [-9.123, 8.172, 21.921], [-8.236, 5.567, 21.921], [-7.35, 10.256, 21.921], [-11.783, 8.693, 21.921], [-10.896, 6.088, 21.921], [-10.01, 10.777, 21.921], [-13.556, 6.609, 21.921], [-12.669, 11.298, 21.921]]}, "notes_on_the_results": {"warnings": ["The first layer has been pulled out of shape. For 3 of its 14 Ir, the nearest atom of the film's other layers is 3.72 to 3.81 Å away, against 2.71 Å as it was laid. Parting the film just behind that layer wasn't calculated.", "In every placing that PET-MAD tried, some atom left its layer, so this interface is not abrupt.", "By PET-MAD's energies of known phases, these two would react, by 0.43 eV an atom. This is their contact before any new phase has grown."]}, "run_times": ["search of a film's placings with PET-MAD (116 atoms): 130 s on 16 vCPUs (Intel Xeon).", "r²SCAN+rVV10 relaxation of a slab, 6 runs (56 to 116 atoms): 35 to 1,011 s each on 16 vCPUs (AMD EPYC, Intel Xeon)."]}